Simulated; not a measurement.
{"formula": "NaSn2VCl8", "space_group": "P2/m", "property": "Mössbauer parameters", "of": {"nucleus": "119Sn"}, "method": {"name": "r²SCAN+rVV10", "program": "dft", "known_error": "In our tests its isomer shifts missed 27 measured ones by 0.12 mm/s on average, and its splittings were typically a quarter off, and too large for tin(II)."}, "notes": ["The parameters are for atoms at rest. Velocities are for the γ ray of 23.87 keV. They are calculated without the U, on the structure and in the magnetic order that r²SCAN+U+rVV10 gave. The splitting has the sign of eQVzz, for the excited level's tabulated quadrupole moment Q of −132 mb (Stone, IAEA, INDC(NDS)-0833, 2021).", "The hyperfine field rests on the calculated magnetic order, leaves out its orbital and dipolar parts, and isn't given as a value. At Sb in Pd₂MnSb it was 15% too large (Phys. Rev. C 13, OSTI 7362589).", "The isomer shift is against CaSnO₃ or SnO₂, from the density at the nucleus by a straight line that is fitted to the measured shifts of 27 sites. How well it ranks similar crystals hasn't been tested.", "Spin–orbit coupling is left out, which can move the gradients at and beside Sn. In our tests it moved some heavy elements' by next to nothing, and Bi's in Bi₂Se₃ by over half.", "The gradients are those of the magnetic state, whose order, uneven filling of the orbitals or slight distortion can give a site a gradient or an asymmetry that the structure's symmetry forbids.", "The remaining notes are on the crystal's structure and ground state.", "In our tests on five chlorides and bromides, the gap in r²SCAN with a U was up to 1.5 eV too narrow.", "r²SCAN+U+rVV10 can choose the wrong magnetic order, or give one to a crystal that really has none."], "caution": "The crystal's structure or ground state is in some doubt; see the notes after the results.", "structure": {"cell": {"a": 6.17, "b": 7.706, "c": 6.62, "beta": 93.14}, "sites": [["Na", "1a", 0, 0, 0], ["Sn", "2l", 0.5, 0.2636, 0.5], ["V", "1b", 0, 0.5, 0], ["Cl", "2m", 0.273, 0, 0.645], ["Cl", "2n", 0.1858, 0.5, 0.7005], ["Cl", "4o", 0.2383, 0.2729, 0.1355]], "relaxed_in": "r²SCAN+U+rVV10 (U = 1 eV on V)", "starting_structure": "a calculated one from the Alexandria database"}, "values": {"sites": {"Sn": {"isomer_shift_mm_per_s": 4.14, "quadrupole_splitting_mm_per_s": 0.46, "Vzz_1e21_V_per_m2": -5.53, "asymmetry": 0.08, "Vzz_axis": "along b", "contact_hyperfine_field_T": null}}}, "ground_state": {"method": "r²SCAN+U+rVV10", "program": "dft", "energy_above_hull_meV_per_atom": 62, "magnetic_order": "antiferromagnetic"}, "notes_on_the_results": {"notes": ["At Sn the calculation gives a contact hyperfine field of zero.", "By Löwdin's projections, Sn's valence shell holds 1.91 s and 1.34 p electrons, of which the p orbital along the axis of Vzz holds 0.48 electrons, and the two across it 0.43 each on average. These counts move charge from anions to cations, so they compare only between sites with like neighbours, and to about 0.03 electron. In our tests an imbalance of under 0.2 electron followed the gradient poorly. In a few test crystals an s electron was worth about +3.6 mm/s of shift, and a p electron −0.4.", "The remaining notes are on the crystal's structure and ground state.", "The electrons with a U may settle in several states, and this is the lowest that a search found in this cell."]}, "run_times": {"this_property": ["r²SCAN+rVV10 single point, 3 runs (24 atoms, spin-polarised): from 90 s (72 k-points) to 98 s (16 k-points) on 16 vCPUs (Intel Xeon), summing to 4.7 min.", "r²SCAN+rVV10 single point with electric field gradients (24 atoms, 72 k-points, spin-polarised): 81 s on 16 vCPUs (Intel Xeon).", "Together these used 96 vCPU-minutes."]}}